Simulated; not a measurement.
{"formula": "NaNpTe2O8", "space_group": "P-1", "property": "orbital make-up of the electronic states", "method": {"name": "r²SCAN, with Löwdin's projections of the states", "program": "our DFT code", "known_error": "In our tests on 61 crystals, our DFT code and VASP agreed within 0.05 eV on a centre and 1 point on a share nine times in ten, but another choice of orbitals often changes a share by 10 to 60% of itself, and typically moves a centre by 0.1 eV, or by 0.3 for an early metal's d and 0.7 for a metal's p."}, "notes": ["Our DFT code projects the states on free atoms' orbitals, made orthogonal by Löwdin's method, and our own script averages over energy, so counts and shares are approximate.", "A shell's centre is the mean energy of the middle 80% of its filled states, over all its element's atoms, and its marks are the means around their 10% and 90% points. Its count includes its share of the bonds, so a formally empty shell has one too.", "What a shell has below the lowest energy that is counted, as in the 2s bands of N, O and F, is left out, so its count can be short.", "Energies are from the valence-band top, and states are counted down to −12 eV, or −17 for Te 5s. A shell may have gaps between its marks, so its centre is a mean and needn't be a level. Weight in a distant band can pull a mark far out, and the centre too.", "In reality the 5f states of Np are much changed by spin–orbit coupling and by correlation, which are left out, so their figures are only a rough guide.", "The shares of the highest filled and the lowest empty state are means over any states that are degenerate with them. Those within 0.3 eV can differ, since a flatter band nearby can outweigh that state.", "The rest of the states lies in shells that aren't named, such as most elements' outer s, or in no orbital, as between the atoms. Most metals' empty p shells aren't projected on, so their neighbours' counts and shares take in part of that weight.", "The d shell of Np is wide enough to take in part of the neighbours' states, so its weight in the filled states can be too high.", "These states are calculated without spin–orbit coupling, which would split Te 5p.", "The remaining notes are on the crystal's structure and ground state.", "Where empty 5f levels set the gap, that in r²SCAN can be far narrower than a hybrid functional's, and we haven't tested it against measurement."], "values": {"filled_shells": {"Np 6d": {"electrons_per_atom": 1.7, "centre_eV": -3.97, "lower_mark_eV": -5.6, "upper_mark_eV": -2.4}, "Np 5f": {"electrons_per_atom": 3.6, "centre_eV": -2.55, "lower_mark_eV": -4.1, "upper_mark_eV": -0.9}, "Te 5s": {"electrons_per_atom": 1.4, "centre_eV": -8.14, "lower_mark_eV": -10.5, "upper_mark_eV": -0.8}, "Te 5p": {"electrons_per_atom": 1.8, "centre_eV": -4.26, "lower_mark_eV": -5.9, "upper_mark_eV": -1.1}, "O 2p": {"electrons_per_atom": 4.7, "centre_eV": -2.76, "lower_mark_eV": -5.3, "upper_mark_eV": -1.0}}, "shares_within_0.3_eV_of_the_valence_band_top_percent": {"O 2p": 64, "Te 5p": 11, "Te 5s": 11, "Np 5f": 10, "the rest": 4}, "shares_within_0.3_eV_of_the_conduction_band_bottom_percent": {"Np 5f": 99}, "shares_of_the_highest_filled_state_percent": {"O 2p": 59, "Np 5f": 18, "Te 5p": 10, "Te 5s": 9, "the rest": 4}, "shares_of_the_lowest_empty_state_percent": {"Np 5f": 100}}, "structure": {"cell": {"a": 5.237, "b": 5.119, "c": 7.1, "alpha": 82.67, "beta": 86.62, "gamma": 86.58}, "sites": [["Na", "1a", 0, 0, 0], ["Np", "1b", 0, 0, 0.5], ["Te", "2i", 0.4715, 0.4621, 0.2263], ["O", "2i", 0.0784, 0.2174, 0.6669], ["O", "2i", 0.2346, 0.1984, 0.2472], ["O", "2i", 0.3072, 0.7577, 0.5806], ["O", "2i", 0.3053, 0.6563, 0.9692]], "relaxed_in": "r²SCAN", "starting_structure": "a calculated one from the Alexandria database"}, "ground_state": {"method": "r²SCAN", "program": "our DFT code", "energy_above_hull_meV_per_atom": 82, "magnetic_order": "none"}, "run_times": {"this_property": ["Our DFT code, r²SCAN single point with density of states (12 atoms, 144 k-points, 968-point k-mesh for the density of states): 54 s on 16 vCPUs (Intel Xeon)."]}}